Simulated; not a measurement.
{"formula": "BaZnOSe", "space_group": "P6_3mc", "property": "electric field gradients and quadrupole couplings", "method": {"name": "r²SCAN", "program": "dft", "known_error": "In our tests on 74 crystals, 83 quadrupole couplings of various elements lay typically 10% from the measured ones, and within 25% four times in five, though small ones can be far off."}, "notes": ["The gradients are for atoms at rest. Vzz is the tensor's principal value of largest size. A coupling is the size of eQVzz/h, for the isotope's tabulated quadrupole moment Q (Stone, IAEA, INDC(NDS)-0833, 2021).", "The remaining notes are on the crystal's structure and ground state.", "The gap in r²SCAN is typically 20 to 30% too narrow, by our tests."], "structure": {"cell": {"a": 4.165, "c": 12.258}, "sites": [["Ba", "2b", "1/3", "2/3", 0], ["Zn", "2a", 0, 0, 0.2201], ["O", "2a", 0, 0, 0.0662], ["Se", "2b", "1/3", "2/3", 0.2908]], "relaxed_in": "r²SCAN", "starting_structure": "a calculated one, made by putting other elements into a structure from the Materials Project or the Crystallography Open Database and relaxing it with the learned potential PET-OMat"}, "values": {"sites": {"Ba": {"Vzz_1e21_V_per_m2": 11.0, "asymmetry": 0.0, "isotope": "137Ba", "quadrupole_coupling_size_MHz": 62.7, "highest_NQR_line_MHz": 31.4}, "Zn": {"Vzz_1e21_V_per_m2": -7.18, "asymmetry": 0.0, "Vzz_axis": "along c (towards a neighbouring O)", "isotope": "67Zn", "quadrupole_coupling_size_MHz": 21.2, "highest_NQR_line_MHz": 6.35}, "O": {"Vzz_1e21_V_per_m2": 5.87, "asymmetry": 0.0, "isotope": "17O", "quadrupole_coupling_size_MHz": 3.63, "highest_NQR_line_MHz": 1.09}, "Se": {"Vzz_1e21_V_per_m2": -13.8, "asymmetry": 0.0}}}, "ground_state": {"method": "r²SCAN", "program": "dft", "energy_above_hull_meV_per_atom": 38, "magnetic_order": "none"}, "run_times": {"this_property": ["r²SCAN single point with electric field gradients (8 atoms, 243 k-points): 9 s on 4 vCPUs (AMD EPYC)."]}}